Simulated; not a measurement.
{"series": "on several surfaces: Hf(NEtMe)₄ swaps NEtMe for the hydrogen of X–H", "what_changes": "the surface", "about": "These values are gathered from the members' own records, and the series may have further members that aren't given here. A pair of members is compared in the methods that have both. The methods disagree on it if two put it in opposite orders, each by more than any stated margin, and it's otherwise too close to tell if one is within that margin. Signs are counted likewise. A percentage is null where the mean size is within the margin. Agreement between methods doesn't show that they're right.", "quantities": [{"quantity": "the barrier from the lowest earlier minimum on the surface to the saddle, in eV", "methods_and_checks": ["Plane-wave PAW DFT on slabs in the DFT code, with no zero-point terms. A learned potential proposed the structures, r²SCAN+rVV10 converged them, and any other method is a single point on those. This sort of step hasn't been checked against measurements. Where 17 of our saddles' energies from the gas were set against experiments, mostly for small molecules on silicon and metals, r²SCAN+rVV10 was off by 0.38 eV on average (70% of their mean size), and too low in 16. On the same structures the error was 0.30 eV (55%) in rev-vdW-DF2, 0.28 eV (51%) in RPBE. RPBE has no dispersion term, so can put a state that dispersion binds, as it does a large adsorbed molecule, far too high. The methods' agreement is therefore also counted without it."], "members": [{"member": "Ge(100)-(2×1), with one H on each dimer atom", "note": "Its own record lists a doubt.", "r²SCAN+rVV10": 0.98, "HSE06-D3(BJ)": 1.02, "rev-vdW-DF2": 0.91, "RPBE": 1.78, "ωB97M-V": 1.13}, {"member": "Si(100)-(2×1), with one H on each dimer atom", "note": "Its own record lists a doubt.", "r²SCAN+rVV10": 0.96, "HSE06-D3(BJ)": 0.95, "rev-vdW-DF2": 0.92, "RPBE": 1.49, "ωB97M-V": 1.04}], "agreement": {"margin": 0.03, "all methods but RPBE": {"on_each_member's_sign": {"agree": 2, "disagree": 0}, "on_each_pair's_order": {"agree": 0, "disagree": 0, "too_close_to_tell": 1}}, "all methods": {"on_each_member's_sign": {"agree": 2, "disagree": 0}, "on_each_pair's_order": {"agree": 0, "disagree": 0, "too_close_to_tell": 1}}, "HSE06-D3(BJ) against r²SCAN+rVV10": {"on_each_member's_sign": {"agree": 2, "disagree": 0}, "on_each_pair's_order": {"agree": 0, "disagree": 0, "too_close_to_tell": 1}, "mean_difference": 0.015, "mean_absolute_difference_as_percent_of_the_mean_size": 2.6, "mean_absolute_difference_in_changes_between_members_as_percent_of_their_mean_size": null}, "rev-vdW-DF2 against r²SCAN+rVV10": {"on_each_member's_sign": {"agree": 2, "disagree": 0}, "on_each_pair's_order": {"agree": 0, "disagree": 0, "too_close_to_tell": 1}, "mean_difference": -0.055, "mean_absolute_difference_as_percent_of_the_mean_size": 5.7, "mean_absolute_difference_in_changes_between_members_as_percent_of_their_mean_size": null}, "ωB97M-V against r²SCAN+rVV10": {"on_each_member's_sign": {"agree": 2, "disagree": 0}, "on_each_pair's_order": {"agree": 0, "disagree": 0, "too_close_to_tell": 1}, "mean_difference": 0.115, "mean_absolute_difference_as_percent_of_the_mean_size": 11.9, "mean_absolute_difference_in_changes_between_members_as_percent_of_their_mean_size": null}, "RPBE against r²SCAN+rVV10": {"on_each_member's_sign": {"agree": 2, "disagree": 0}, "on_each_pair's_order": {"agree": 0, "disagree": 0, "too_close_to_tell": 1}, "mean_difference": 0.665, "mean_absolute_difference_as_percent_of_the_mean_size": 68.6, "mean_absolute_difference_in_changes_between_members_as_percent_of_their_mean_size": null}}}, {"quantity": "the largest rise on the whole way from the reactants to the products, any desorption included, in eV", "methods_and_checks": ["Plane-wave PAW DFT on slabs in the DFT code, with no zero-point terms. A learned potential proposed the structures, r²SCAN+rVV10 converged them, and any other method is a single point on those. This sort of step hasn't been checked against measurements. Where 17 of our saddles' energies from the gas were set against experiments, mostly for small molecules on silicon and metals, r²SCAN+rVV10 was off by 0.38 eV on average (70% of their mean size), and too low in 16. On the same structures the error was 0.30 eV (55%) in rev-vdW-DF2, 0.28 eV (51%) in RPBE. RPBE has no dispersion term, so can put a state that dispersion binds, as it does a large adsorbed molecule, far too high. The methods' agreement is therefore also counted without it."], "members": [{"member": "Ge(100)-(2×1), with one H on each dimer atom", "note": "Its own record lists a doubt.", "r²SCAN+rVV10": 1.64, "HSE06-D3(BJ)": 1.76, "rev-vdW-DF2": 1.52, "RPBE": 2.43, "ωB97M-V": 1.73}, {"member": "Si(100)-(2×1), with one H on each dimer atom", "note": "Its own record lists a doubt.", "r²SCAN+rVV10": 1.27, "HSE06-D3(BJ)": 1.34, "rev-vdW-DF2": 1.2, "RPBE": 2.15, "ωB97M-V": 1.32}], "agreement": {"margin": 0.03, "all methods but RPBE": {"on_each_member's_sign": {"agree": 2, "disagree": 0}, "on_each_pair's_order": {"agree": 1, "disagree": 0}}, "all methods": {"on_each_member's_sign": {"agree": 2, "disagree": 0}, "on_each_pair's_order": {"agree": 1, "disagree": 0}}, "HSE06-D3(BJ) against r²SCAN+rVV10": {"on_each_member's_sign": {"agree": 2, "disagree": 0}, "on_each_pair's_order": {"agree": 1, "disagree": 0}, "mean_difference": 0.095, "mean_absolute_difference_as_percent_of_the_mean_size": 6.5, "mean_absolute_difference_in_changes_between_members_as_percent_of_their_mean_size": 13.5}, "rev-vdW-DF2 against r²SCAN+rVV10": {"on_each_member's_sign": {"agree": 2, "disagree": 0}, "on_each_pair's_order": {"agree": 1, "disagree": 0}, "mean_difference": -0.095, "mean_absolute_difference_as_percent_of_the_mean_size": 6.5, "mean_absolute_difference_in_changes_between_members_as_percent_of_their_mean_size": 13.5}, "ωB97M-V against r²SCAN+rVV10": {"on_each_member's_sign": {"agree": 2, "disagree": 0}, "on_each_pair's_order": {"agree": 1, "disagree": 0}, "mean_difference": 0.07, "mean_absolute_difference_as_percent_of_the_mean_size": 4.8, "mean_absolute_difference_in_changes_between_members_as_percent_of_their_mean_size": 10.8}, "RPBE against r²SCAN+rVV10": {"on_each_member's_sign": {"agree": 2, "disagree": 0}, "on_each_pair's_order": {"agree": 1, "disagree": 0}, "mean_difference": 0.835, "mean_absolute_difference_as_percent_of_the_mean_size": 57.4, "mean_absolute_difference_in_changes_between_members_as_percent_of_their_mean_size": 24.3}}}, {"quantity": "the saddle's energy from the gas, in eV", "methods_and_checks": ["Plane-wave PAW DFT on slabs in the DFT code, with no zero-point terms. A learned potential proposed the structures, r²SCAN+rVV10 converged them, and any other method is a single point on those. This sort of step hasn't been checked against measurements. Where 17 of our saddles' energies from the gas were set against experiments, mostly for small molecules on silicon and metals, r²SCAN+rVV10 was off by 0.38 eV on average (70% of their mean size), and too low in 16. On the same structures the error was 0.30 eV (55%) in rev-vdW-DF2, 0.28 eV (51%) in RPBE. RPBE has no dispersion term, so can put a state that dispersion binds, as it does a large adsorbed molecule, far too high. The methods' agreement is therefore also counted without it."], "members": [{"member": "Ge(100)-(2×1), with one H on each dimer atom", "note": "Its own record lists a doubt.", "r²SCAN+rVV10": 0.12, "HSE06-D3(BJ)": -0.03, "rev-vdW-DF2": 0.15, "RPBE": 2.43, "ωB97M-V": 0.12}, {"member": "Si(100)-(2×1), with one H on each dimer atom", "note": "Its own record lists a doubt.", "r²SCAN+rVV10": 0.13, "HSE06-D3(BJ)": -0.06, "rev-vdW-DF2": 0.11, "RPBE": 2.15, "ωB97M-V": 0.03}], "agreement": {"margin": 0.03, "all methods but RPBE": {"on_each_member's_sign": {"agree": 0, "disagree": 1, "too_close_to_tell": 1}, "on_each_pair's_order": {"agree": 0, "disagree": 0, "too_close_to_tell": 1}}, "all methods": {"on_each_member's_sign": {"agree": 0, "disagree": 1, "too_close_to_tell": 1}, "on_each_pair's_order": {"agree": 0, "disagree": 0, "too_close_to_tell": 1}}, "HSE06-D3(BJ) against r²SCAN+rVV10": {"on_each_member's_sign": {"agree": 0, "disagree": 1, "too_close_to_tell": 1}, "on_each_pair's_order": {"agree": 0, "disagree": 0, "too_close_to_tell": 1}, "mean_difference": -0.17, "mean_absolute_difference_as_percent_of_the_mean_size": 136.0, "mean_absolute_difference_in_changes_between_members_as_percent_of_their_mean_size": null}, "rev-vdW-DF2 against r²SCAN+rVV10": {"on_each_member's_sign": {"agree": 2, "disagree": 0}, "on_each_pair's_order": {"agree": 0, "disagree": 0, "too_close_to_tell": 1}, "mean_difference": 0.005, "mean_absolute_difference_as_percent_of_the_mean_size": 20.0, "mean_absolute_difference_in_changes_between_members_as_percent_of_their_mean_size": null}, "ωB97M-V against r²SCAN+rVV10": {"on_each_member's_sign": {"agree": 1, "disagree": 0, "too_close_to_tell": 1}, "on_each_pair's_order": {"agree": 0, "disagree": 0, "too_close_to_tell": 1}, "mean_difference": -0.05, "mean_absolute_difference_as_percent_of_the_mean_size": 40.0, "mean_absolute_difference_in_changes_between_members_as_percent_of_their_mean_size": null}, "RPBE against r²SCAN+rVV10": {"on_each_member's_sign": {"agree": 2, "disagree": 0}, "on_each_pair's_order": {"agree": 0, "disagree": 0, "too_close_to_tell": 1}, "mean_difference": 2.17, "mean_absolute_difference_as_percent_of_the_mean_size": 1732.0, "mean_absolute_difference_in_changes_between_members_as_percent_of_their_mean_size": null}}}, {"quantity": "the adsorption energy, in eV", "methods_and_checks": ["Plane-wave PAW DFT on slabs in the DFT code, with no zero-point terms. A learned potential proposed the structures, r²SCAN+rVV10 converged them, and any other method is a single point on those. This sort of step hasn't been checked against measurements. Where 17 of our saddles' energies from the gas were set against experiments, mostly for small molecules on silicon and metals, r²SCAN+rVV10 was off by 0.38 eV on average (70% of their mean size), and too low in 16. On the same structures the error was 0.30 eV (55%) in rev-vdW-DF2, 0.28 eV (51%) in RPBE. RPBE has no dispersion term, so can put a state that dispersion binds, as it does a large adsorbed molecule, far too high. The methods' agreement is therefore also counted without it."], "members": [{"member": "Ge(100)-(2×1), with one H on each dimer atom", "note": "Its own record lists a doubt.", "r²SCAN+rVV10": -0.86, "HSE06-D3(BJ)": -1.05, "rev-vdW-DF2": -0.76, "RPBE": 0.65, "ωB97M-V": -1.02}, {"member": "Si(100)-(2×1), with one H on each dimer atom", "note": "Its own record lists a doubt.", "r²SCAN+rVV10": -0.83, "HSE06-D3(BJ)": -1.01, "rev-vdW-DF2": -0.81, "RPBE": 0.66, "ωB97M-V": -1.01}], "agreement": {"margin": 0.03, "all methods but RPBE": {"on_each_member's_sign": {"agree": 2, "disagree": 0}, "on_each_pair's_order": {"agree": 0, "disagree": 1}}, "all methods": {"on_each_member's_sign": {"agree": 0, "disagree": 2}, "on_each_pair's_order": {"agree": 0, "disagree": 1}}, "HSE06-D3(BJ) against r²SCAN+rVV10": {"on_each_member's_sign": {"agree": 2, "disagree": 0}, "on_each_pair's_order": {"agree": 0, "disagree": 0, "too_close_to_tell": 1}, "mean_difference": -0.185, "mean_absolute_difference_as_percent_of_the_mean_size": 21.9, "mean_absolute_difference_in_changes_between_members_as_percent_of_their_mean_size": 33.3}, "rev-vdW-DF2 against r²SCAN+rVV10": {"on_each_member's_sign": {"agree": 2, "disagree": 0}, "on_each_pair's_order": {"agree": 0, "disagree": 0, "too_close_to_tell": 1}, "mean_difference": 0.06, "mean_absolute_difference_as_percent_of_the_mean_size": 7.1, "mean_absolute_difference_in_changes_between_members_as_percent_of_their_mean_size": 266.7}, "ωB97M-V against r²SCAN+rVV10": {"on_each_member's_sign": {"agree": 2, "disagree": 0}, "on_each_pair's_order": {"agree": 0, "disagree": 0, "too_close_to_tell": 1}, "mean_difference": -0.17, "mean_absolute_difference_as_percent_of_the_mean_size": 20.1, "mean_absolute_difference_in_changes_between_members_as_percent_of_their_mean_size": 66.7}, "RPBE against r²SCAN+rVV10": {"on_each_member's_sign": {"agree": 0, "disagree": 2}, "on_each_pair's_order": {"agree": 0, "disagree": 0, "too_close_to_tell": 1}, "mean_difference": 1.5, "mean_absolute_difference_as_percent_of_the_mean_size": 177.5, "mean_absolute_difference_in_changes_between_members_as_percent_of_their_mean_size": 66.7}}}, {"quantity": "the reaction energy, in eV", "methods_and_checks": ["Plane-wave PAW DFT on slabs in the DFT code, with no zero-point terms. A learned potential proposed the structures, r²SCAN+rVV10 converged them, and any other method is a single point on those. This sort of step hasn't been checked against measurements. Where 17 of our saddles' energies from the gas were set against experiments, mostly for small molecules on silicon and metals, r²SCAN+rVV10 was off by 0.38 eV on average (70% of their mean size), and too low in 16. On the same structures the error was 0.30 eV (55%) in rev-vdW-DF2, 0.28 eV (51%) in RPBE. RPBE has no dispersion term, so can put a state that dispersion binds, as it does a large adsorbed molecule, far too high. The methods' agreement is therefore also counted without it."], "members": [{"member": "Ge(100)-(2×1), with one H on each dimer atom", "note": "Its own record lists a doubt.", "r²SCAN+rVV10": 0.78, "HSE06-D3(BJ)": 0.71, "rev-vdW-DF2": 0.75, "RPBE": 1.04, "ωB97M-V": 0.72}, {"member": "Si(100)-(2×1), with one H on each dimer atom", "note": "Its own record lists a doubt.", "r²SCAN+rVV10": 0.43, "HSE06-D3(BJ)": 0.33, "rev-vdW-DF2": 0.4, "RPBE": 0.68, "ωB97M-V": 0.31}], "agreement": {"margin": 0.03, "all methods but RPBE": {"on_each_member's_sign": {"agree": 2, "disagree": 0}, "on_each_pair's_order": {"agree": 1, "disagree": 0}}, "all methods": {"on_each_member's_sign": {"agree": 2, "disagree": 0}, "on_each_pair's_order": {"agree": 1, "disagree": 0}}, "HSE06-D3(BJ) against r²SCAN+rVV10": {"on_each_member's_sign": {"agree": 2, "disagree": 0}, "on_each_pair's_order": {"agree": 1, "disagree": 0}, "mean_difference": -0.085, "mean_absolute_difference_as_percent_of_the_mean_size": 14.0, "mean_absolute_difference_in_changes_between_members_as_percent_of_their_mean_size": 8.6}, "rev-vdW-DF2 against r²SCAN+rVV10": {"on_each_member's_sign": {"agree": 2, "disagree": 0}, "on_each_pair's_order": {"agree": 1, "disagree": 0}, "mean_difference": -0.03, "mean_absolute_difference_as_percent_of_the_mean_size": 5.0, "mean_absolute_difference_in_changes_between_members_as_percent_of_their_mean_size": 0.0}, "ωB97M-V against r²SCAN+rVV10": {"on_each_member's_sign": {"agree": 2, "disagree": 0}, "on_each_pair's_order": {"agree": 1, "disagree": 0}, "mean_difference": -0.09, "mean_absolute_difference_as_percent_of_the_mean_size": 14.9, "mean_absolute_difference_in_changes_between_members_as_percent_of_their_mean_size": 17.1}, "RPBE against r²SCAN+rVV10": {"on_each_member's_sign": {"agree": 2, "disagree": 0}, "on_each_pair's_order": {"agree": 1, "disagree": 0}, "mean_difference": 0.255, "mean_absolute_difference_as_percent_of_the_mean_size": 42.1, "mean_absolute_difference_in_changes_between_members_as_percent_of_their_mean_size": 2.9}}}]}